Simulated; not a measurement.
{"formula": "V4RuRh3", "space_group": "Pmc2_1", "property": "orbital make-up of the electronic states", "method": {"name": "r²SCAN, with Löwdin's projections of the states", "program": "our DFT code", "known_error": "In our tests on 61 crystals, our DFT code and VASP agreed within 0.05 eV on a centre and 1 point on a share nine times in ten, but another choice of orbitals often changes a share by 10 to 60% of itself, and typically moves a centre by 0.1 eV, or by 0.3 for an early metal's d and 0.7 for a metal's p."}, "notes": ["Our DFT code projects the states on free atoms' orbitals, made orthogonal by Löwdin's method, and our own script averages over energy, so counts and shares are approximate.", "A shell's centre is the mean energy of the middle 80% of its filled states, over all its element's atoms, and its marks are the means around their 10% and 90% points. Its count includes its share of the bonds, so a formally empty shell has one too.", "Energies are from the Fermi level, and states are counted down to −12 eV, or −17 for V 3d. A shell may have gaps between its marks, so its centre is a mean and needn't be a level. Weight in a distant band can pull a mark far out, and the centre too.", "Densities of states are of both spins, and are converged to about 5%, except beside narrow peaks and in dips. Those at the Fermi level are averaged over about 0.1 eV, so beside a steep edge they take in its tail.", "The rest of the states lies in shells that aren't named, such as most elements' outer s, or in no orbital, as between the atoms. Most metals' empty p shells aren't projected on, so their neighbours' counts and shares take in part of that weight.", "The remaining notes are on the crystal's structure and ground state.", "r²SCAN can give a metal moments that are too large, or that the real one lacks, and can choose the wrong order."], "caution": "The crystal's structure or ground state is in some doubt; see the notes after the results.", "structure": {"cell": {"a": 5.592, "b": 4.419, "c": 8.742}, "sites": [["V", "4c", 0.2451, 0.0637, 0], ["V", "4c", 0.2451, 0.4345, 0.2127], ["Ru", "2a", 0, 0.4317, 0.4666], ["Rh", "2a", 0, 0.0725, 0.7485], ["Rh", "2b", 0.5, 0.0736, 0.7487], ["Rh", "2b", 0.5, 0.4282, 0.4649]], "relaxed_in": "r²SCAN", "starting_structure": "a calculated one from the Alexandria database"}, "values": {"filled_shells": {"V 3d": {"electrons_per_atom": 3.8, "centre_eV": -2.38, "lower_mark_eV": -4.8, "upper_mark_eV": -0.6}, "Ru 4d": {"electrons_per_atom": 7.3, "centre_eV": -3.05, "lower_mark_eV": -5.0, "upper_mark_eV": -1.2}, "Rh 4d": {"electrons_per_atom": 8.2, "centre_eV": -3.51, "lower_mark_eV": -5.1, "upper_mark_eV": -1.5}}, "states_at_the_fermi_level_per_eV_per_atom": 0.57, "mean_states_per_eV_per_atom_in_ranges_from_the_fermi_level": {"−1.5 to 0 eV": 0.85, "−0.3 to 0 eV": 0.38, "0 to 0.3 eV": 0.69, "0 to 1.5 eV": 1.45}, "shares_at_the_fermi_level_percent": {"V 3d": 70, "Rh 4d": 16, "Ru 4d": 5, "the rest": 9}, "states_at_the_fermi_level_per_eV_per_atom_of_its_element": {"V 3d": 0.8, "Ru 4d": 0.25, "Rh 4d": 0.24}}, "ground_state": {"method": "r²SCAN", "program": "our DFT code", "energy_above_hull_meV_per_atom": 1, "magnetic_order": "antiferromagnetic"}, "notes_on_the_results": {"notes": ["Within 1.5 eV of the Fermi level the density of states, per eV and atom and averaged over about 0.1 eV, is highest (1.91) at +1.05 eV. Within 1.5 eV of the Fermi level it is lowest (0.33) at −0.15 eV.", "The remaining notes are on the crystal's structure and ground state.", "The crystal's relaxation began in space group Pmma with 16 atoms in the primitive cell, and didn't keep that symmetry.", "The pattern of the opposed spins is in doubt, since the order that was lowest in rougher runs seems to lack a change of structure by which the ground state gained."]}, "run_times": {"this_property": ["Our DFT code, r²SCAN single point with density of states (32 atoms, 100 k-points, 800-point k-mesh for the density of states, spin-polarised): 8.2 min on 16 vCPUs (Intel Xeon)."]}}